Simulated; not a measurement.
{"material": "amorphous SiO₂/largely crystalline HfO₂ with an oxide layer of 50% Na and 50% Ti", "family": "dipole layers between amorphous silica and largely crystalline hafnia", "design": {"dopant": "Ti", "codopant": "Na", "share": 50}, "added_cations_1e14_per_cm2": {"Na": 3.63, "Ti": 3.63}, "method": "Learned potentials made this structure. NEP89 quenched the two films, and PET-MAD relaxed them, and then, with every mass set to 25 u, melted the middle of the stack at 5000 K, held it at 3200 K for 4.5 ps, cooled it to 1400 K in 9 ps and then to 100 K, and relaxed it. r²SCAN at 500 eV (PAW, Γ point, dipole correction) then relaxed it for up to 12 steps, towards 0.12 eV/Å. Atoms tagged 0 stayed where the potentials put them, and those tagged 2 moved as one body. The undoped stacks' and crystalline oxides' values were calculated beforehand in the DFT code, with the same PAW files. A threshold shift is the vacuum step of a blank, which is the same stack with a layer of HfO₂, less this stack's.", "check_against_measurements": "This method missed its check: for six elements, differences between mean shifts were 0.32 V off, where 0.25 was allowed and predicting no change gives 0.44. That supports a large change's direction, and not its size. The other quantities are unchecked. No measured shift was compared for Na. Measured with Ti alone, in other stacks: about +0.25 V for 1 nm of its oxide (Maeng et al., Applied Physics Letters 96, 082905, 2010).", "limits": "There is no silicon channel, gate metal or fixed charge, and the layer was put at the interface by hand. The potentials have no explicit long-range electrostatics. PET-MAD's energies favour large dipoles more than r²SCAN's do, so it probably exaggerates differences between layers. The slab's free faces can set its gap. The melt's height is fixed by an assumed volume for each oxide, which the added thickness mostly repeats.", "note": "This is one small glass. Its step scatters from glass to glass by 0.6 to 1.2 V, depending on the layer, so only the mean of many is a prediction. A state's shares are as the DFT code divides it among the atoms, and another division would give other shares.", "zero_of_the_shifts": "The blank only adds HfO₂ to HfO₂, which should shift nothing, yet its vacuum step lies 0.26 ± 0.05 V from that of the stack with no layer, for an unknown cause. So the zero of these shifts is unsure by about that much, and those from the blank were mostly more negative than the measured ones.", "threshold_shift_of_all_cells_V": {"mean": -0.97, "standard_error": 0.075, "cells": 127, "mean_from_the_stack_with_no_layer": -0.704}, "r2SCAN": {"vacuum_step_hafnia_less_silica_eV": -0.675, "slab_gap_eV": 2.964, "highest_filled_state_shares": {"O": 0.93, "Si": 0.05, "Hf": 0.0, "Ti": 0.0, "Na": 0.01}, "lowest_empty_state_shares": {"O": 0.19, "Si": 0.0, "Hf": 0.03, "Ti": 0.77, "Na": 0.0}, "threshold_shift_V": -0.933, "largest_force_left_eV_per_angstrom": 0.864, "dopants": {"Na": {"effective_coordination_number": 4.01, "oxygen_bond_angstrom": 2.389, "share_of_its_oxygens_on_Si": 0.67, "share_of_its_oxygens_on_Hf": 0.39}, "Ti": {"effective_coordination_number": 4.3, "oxygen_bond_angstrom": 1.875, "share_of_its_oxygens_on_Si": 0.33, "share_of_its_oxygens_on_Hf": 0.61}}, "Si_O_Si_bridges": 42, "oxygens_on_one_Si": 12, "O_O_bonds": 0}, "structure_from_the_learned_potentials": {"cell_angstrom": [10.5, 10.5, 28.0], "elements": "O O O Si O Si O Si O O O Si Si O Si O Si O O Si O O O Si Si O O O Si Si O Si O Si O Si O Si O Si O O Si O Si O O O O Si O O O O O O O O O O Si O Si O Si O O O O O Si O Hf Hf O Hf O O O O O O Hf O Hf Hf O Hf O Hf O O O O O Hf Hf Hf O O Hf O Hf O O O O Hf Hf O O O Hf O O O Hf O O Hf O O O Hf O O O O O O Hf O Hf O O O Hf O O Hf O O Hf O O O Ti O O Ti O Ti Ti Na O Na O O Na O O Na", "tags": "111010011010001111101001000000111001010101100100101101010011110010001110222112122122121111221112111212121121212122121122212221212111212212121221111111111111111111", "positions_angstrom": [[2.639, 5.987, 9.824], [3.532, 1.931, 11.277], [4.854, 0.331, 9.702], [3.048, 6.274, 8.277], [6.007, 5.707, 9.633], [3.704, 4.766, 5.812], [3.866, 1.414, 7.323], [3.645, 0.398, 10.747], [5.974, 0.638, 13.22], [5.513, 8.206, 5.197], [7.075, 4.897, 12.176], [8.765, 9.824, 6.13], [5.03, 0.634, 8.139], [2.208, 0.648, 5.374], [1.609, 7.418, 13.615], [3.651, 10.039, 12.105], [5.612, 7.106, 8.836], [8.32, 9.368, 9.967], [8.58, 1.533, 9.594], [8.962, 6.721, 6.321], [4.604, 7.042, 11.499], [8.94, 5.704, 7.601], [10.147, 10.12, 5.286], [3.338, 6.168, 11.364], [7.987, 1.631, 8.117], [7.657, 6.452, 5.351], [0.04, 3.918, 8.758], [5.44, 9.821, 7.248], [5.764, 9.775, 5.641], [8.961, 4.293, 8.398], [2.451, 10.262, 9.803], [7.326, 8.363, 10.699], [1.041, 1.659, 8.711], [3.611, 1.467, 5.722], [2.461, 5.691, 5.209], [7.687, 4.424, 13.69], [8.666, 0.412, 7.32], [9.009, 0.235, 10.438], [1.766, 6.825, 7.456], [1.152, 0.065, 8.879], [6.324, 6.992, 7.395], [8.796, 5.496, 14.229], [2.752, 3.288, 11.719], [6.371, 1.542, 8.19], [6.106, 6.777, 5.789], [8.431, 0.486, 11.927], [8.414, 3.063, 7.468], [5.112, 5.533, 5.386], [0.032, 10.252, 10.05], [1.471, 6.856, 5.847], [6.129, 8.35, 9.666], [1.994, 6.798, 12.128], [4.819, 0.511, 5.046], [0.346, 3.446, 15.033], [8.879, 8.308, 6.726], [6.421, 4.347, 14.691], [3.632, 4.993, 7.433], [3.628, 3.132, 5.4], [0.967, 6.068, 17.39], [10.371, 2.403, 11.148], [7.319, 10.302, 12.919], [6.92, 8.88, 12.182], [1.202, 9.896, 5.792], [1.726, 8.403, 5.312], [7.251, 5.444, 10.664], [1.096, 9.805, 7.396], [4.09, 7.516, 8.476], [7.354, 10.024, 5.313], [8.258, 4.466, 9.842], [1.911, 3.612, 10.372], [0.652, 2.826, 9.783], [10.402, 6.494, 5.579], [4.163, 9.303, 22.52], [9.42, 9.298, 22.533], [5.309, 0.55, 22.954], [3.773, 8.086, 16.023], [10.091, 7.956, 16.024], [0.383, 2.298, 21.136], [1.764, 0.632, 19.27], [5.635, 5.802, 21.136], [5.306, 4.053, 22.95], [1.898, 7.627, 19.264], [4.159, 5.799, 22.52], [8.165, 2.298, 20.95], [5.776, 0.042, 17.248], [1.5, 0.55, 21.418], [4.002, 4.12, 18.157], [10.227, 5.336, 15.654], [3.301, 1.386, 14.4], [7.854, 5.794, 18.582], [0.386, 9.3, 21.137], [8.161, 5.802, 20.949], [9.375, 7.308, 18.622], [10.136, 9.649, 18.381], [1.671, 3.938, 19.305], [1.495, 7.549, 21.414], [5.076, 5.146, 16.102], [3.084, 2.49, 18.734], [6.394, 5.798, 17.329], [2.869, 0.555, 22.893], [9.922, 9.5, 14.726], [0.062, 7.544, 22.948], [2.546, 5.66, 18.647], [5.305, 7.55, 22.951], [8.022, 6.893, 10.834], [2.011, 9.083, 17.138], [8.124, 0.55, 22.911], [3.039, 9.488, 18.831], [4.16, 2.299, 22.522], [3.576, 6.412, 17.113], [2.908, 5.796, 20.931], [4.974, 6.835, 15.08], [1.497, 4.048, 21.415], [2.914, 9.311, 20.933], [4.617, 8.839, 17.826], [5.64, 9.303, 21.141], [7.65, 2.262, 18.734], [7.052, 4.046, 19.336], [2.866, 4.051, 22.889], [9.417, 2.296, 22.532], [0.38, 5.797, 21.132], [2.022, 2.11, 16.988], [8.12, 7.55, 22.906], [6.751, 4.051, 21.432], [0.062, 4.047, 22.95], [6.625, 1.875, 17.071], [2.913, 2.298, 20.932], [9.46, 2.1, 18.104], [2.866, 7.552, 22.883], [6.998, 0.414, 19.289], [8.225, 9.05, 18.848], [8.56, 3.028, 13.486], [9.415, 5.796, 22.531], [7.403, 9.486, 17.126], [8.119, 4.049, 22.906], [8.169, 9.308, 20.95], [0.406, 0.885, 17.696], [0.067, 0.547, 22.953], [6.961, 7.567, 19.361], [6.755, 0.551, 21.435], [1.23, 6.214, 14.581], [5.64, 2.3, 21.142], [6.75, 7.551, 21.432], [9.006, 4.937, 17.181], [8.06, 9.937, 14.292], [0.09, 0.803, 13.44], [0.398, 7.846, 17.686], [2.737, 8.426, 14.278], [10.335, 0.47, 15.908], [4.293, 0.093, 13.815], [3.35, 4.026, 15.401], [10.354, 2.467, 13.076], [2.208, 2.81, 15.129], [1.306, 9.9, 11.994], [0.34, 8.417, 13.293], [8.437, 1.998, 15.614], [4.23, 0.777, 18.5], [1.77, 3.043, 12.999], [0.397, 6.022, 10.499], [3.61, 4.627, 11.93], [4.856, 9.867, 15.46], [5.963, 6.935, 13.182]]}, "structure_after_r2SCAN": {"cell_angstrom": [10.5, 10.5, 28.0], "elements": "O O O Si O Si O Si O O O Si Si O Si O Si O O Si O O O Si Si O O O Si Si O Si O Si O Si O Si O Si O O Si O Si O O O O Si O O O O O O O O O O Si O Si O Si O O O O O Si O Hf Hf O Hf O O O O O O Hf O Hf Hf O Hf O Hf O O O O O Hf Hf Hf O O Hf O Hf O O O O Hf Hf O O O Hf O O O Hf O O Hf O O O Hf O O O O O O Hf O Hf O O O Hf O O Hf O O Hf O O O Ti O O Ti O Ti Ti Na O Na O O Na O O Na", "tags": "111010011010001111101001000000111001010101100100101101010011110010001110222112122122121111221112111212121121212122121122212221212111212212121221111111111111111111", "positions_angstrom": [[2.548, 5.942, 9.778], [3.892, 1.845, 11.266], [4.942, 0.167, 9.665], [3.048, 6.274, 8.277], [6.016, 5.707, 9.66], [3.704, 4.766, 5.812], [3.866, 1.414, 7.323], [3.71, 0.339, 10.672], [5.864, 0.137, 12.995], [5.513, 8.206, 5.197], [7.219, 4.997, 12.145], [8.765, 9.824, 6.13], [5.03, 0.634, 8.139], [2.208, 0.648, 5.374], [1.715, 7.272, 13.618], [3.474, 9.837, 11.891], [5.615, 7.099, 8.846], [8.467, 9.312, 9.836], [8.567, 1.481, 9.6], [8.962, 6.721, 6.321], [4.461, 7.083, 11.408], [8.94, 5.704, 7.601], [10.147, 10.12, 5.286], [3.268, 6.107, 11.293], [7.987, 1.631, 8.117], [7.657, 6.452, 5.351], [0.04, 3.918, 8.758], [5.44, 9.821, 7.248], [5.764, 9.775, 5.641], [8.961, 4.293, 8.398], [2.517, 10.487, 9.612], [7.534, 8.252, 10.548], [0.831, 1.646, 8.51], [3.611, 1.467, 5.722], [2.461, 5.691, 5.209], [7.919, 4.375, 13.574], [8.666, 0.412, 7.32], [9.057, 0.196, 10.414], [1.766, 6.825, 7.456], [1.131, 0.109, 8.834], [6.324, 6.992, 7.395], [9.045, 5.418, 14.156], [2.969, 3.15, 11.535], [6.371, 1.542, 8.19], [6.106, 6.777, 5.789], [8.424, 0.337, 11.893], [8.414, 3.063, 7.468], [5.112, 5.533, 5.386], [0.122, 10.274, 10.107], [1.471, 6.856, 5.847], [6.23, 8.305, 9.661], [1.894, 6.613, 12.115], [4.819, 0.511, 5.046], [0.654, 3.258, 14.862], [8.879, 8.308, 6.726], [6.688, 4.066, 14.559], [3.632, 4.993, 7.433], [3.628, 3.132, 5.4], [1.245, 5.41, 17.33], [10.488, 2.44, 11.043], [7.34, 10.037, 12.833], [7.217, 8.563, 12.1], [1.202, 9.896, 5.792], [1.726, 8.403, 5.312], [7.326, 5.402, 10.589], [1.096, 9.805, 7.396], [4.09, 7.516, 8.476], [7.354, 10.024, 5.313], [8.197, 4.313, 9.801], [2.193, 3.293, 10.109], [0.734, 2.794, 9.669], [10.402, 6.494, 5.579], [4.52, 8.605, 22.291], [9.777, 8.6, 22.303], [5.667, -0.148, 22.725], [3.89, 7.538, 15.803], [10.151, 7.162, 16.163], [0.74, 1.6, 20.906], [2.116, -0.022, 19.018], [5.992, 5.104, 20.906], [5.663, 3.355, 22.72], [2.243, 6.977, 19.079], [4.516, 5.102, 22.29], [8.523, 1.6, 20.72], [6.141, -0.656, 16.881], [1.858, -0.148, 21.188], [4.298, 3.484, 17.908], [10.503, 5.055, 15.594], [3.234, 0.799, 14.248], [8.125, 5.116, 18.409], [0.743, 8.602, 20.908], [8.518, 5.104, 20.719], [9.733, 6.639, 18.709], [10.431, 8.998, 18.236], [2.012, 3.251, 19.091], [1.853, 6.851, 21.184], [5.296, 4.662, 15.937], [3.384, 1.83, 18.452], [6.635, 5.194, 17.2], [3.227, -0.143, 22.664], [9.551, 8.682, 15.057], [0.42, 6.846, 22.718], [2.887, 4.985, 18.463], [5.662, 6.852, 22.721], [8.24, 6.78, 10.536], [2.286, 8.519, 17.022], [8.481, -0.148, 22.681], [3.451, 8.892, 18.622], [4.517, 1.602, 22.293], [3.822, 5.858, 16.953], [3.266, 5.099, 20.701], [5.115, 6.344, 14.876], [1.854, 3.35, 21.186], [3.272, 8.613, 20.703], [4.964, 8.199, 17.538], [5.998, 8.605, 20.911], [8.022, 1.545, 18.477], [7.416, 3.326, 19.095], [3.223, 3.353, 22.659], [9.775, 1.598, 22.303], [0.738, 5.099, 20.903], [2.249, 1.532, 16.751], [8.477, 6.853, 22.676], [7.108, 3.353, 21.202], [0.42, 3.349, 22.72], [6.977, 1.185, 16.828], [3.27, 1.6, 20.702], [9.819, 1.373, 17.815], [3.224, 6.854, 22.653], [7.36, -0.318, 19.019], [8.528, 8.389, 18.639], [8.742, 3.015, 13.267], [9.772, 5.098, 22.302], [7.903, 8.817, 16.749], [8.477, 3.351, 22.676], [8.527, 8.61, 20.72], [0.774, 0.164, 17.389], [0.424, -0.151, 22.723], [7.261, 6.924, 19.119], [7.112, -0.147, 21.205], [1.736, 6.158, 14.778], [5.997, 1.602, 20.912], [7.107, 6.853, 21.203], [9.273, 4.385, 16.973], [8.02, 9.757, 14.245], [0.133, 0.918, 13.416], [0.708, 7.177, 17.784], [2.982, 8.299, 14.009], [10.593, -0.364, 15.654], [4.198, -0.503, 13.636], [3.69, 3.441, 15.193], [10.552, 2.506, 12.962], [2.401, 2.38, 14.89], [1.188, 9.889, 12.247], [0.314, 8.142, 13.555], [8.591, 1.706, 15.233], [4.585, 0.141, 18.164], [2.038, 2.861, 12.829], [0.268, 6.311, 10.342], [3.689, 4.576, 11.744], [5.046, 9.302, 15.25], [5.92, 6.779, 12.96]]}, "run_times": ["melt and quench of 2 cells with the learned potential PET-MAD, 64 runs (162 atoms): 1,758 to 5,861 s each on 4 vCPUs (AMD EPYC, Intel Xeon).", "r²SCAN relaxation, 127 runs (162 atoms): 90 to 885 s each on 16 vCPUs (AMD EPYC, Intel Xeon).", "HSE06 single point, 4 runs (162 atoms): 445 to 780 s each on 16 vCPUs (AMD EPYC, Intel Xeon)."]}